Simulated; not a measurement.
{"formula": "VOF", "space_group": "Pmn2_1", "property": "electric field gradients and quadrupole couplings", "method": {"name": "r²SCAN+U (U = 1 eV on V)", "program": "dft", "known_error": "In our tests on 74 crystals, none a known magnet or with a U, 83 quadrupole couplings lay typically 10% from the measured ones, but small ones can be far off, and in four salts with nearly degenerate d orbitals Fe's Mössbauer splittings were mostly 1.6 to 3 times too large."}, "notes": ["The gradients are for atoms at rest. Vzz is the tensor's principal value of largest size. A coupling is the size of eQVzz/h, for the isotope's tabulated quadrupole moment Q (Stone, IAEA, INDC(NDS)-0833, 2021). A site's number counts its element's sites in the structure's order.", "The gradients are those of the magnetic state, whose order, uneven filling of the orbitals or slight distortion can give a site a gradient or an asymmetry that the structure's symmetry forbids. Where it makes a site's atoms differ, the largest is given. An NQR line leaves out the hyperfine field of that order, which would split it.", "The remaining notes are on the crystal's structure and ground state.", "In our tests on oxides, the gap in r²SCAN with a U missed measured ones by 0.5 eV on average, and was about as often too wide as too narrow.", "r²SCAN+U can choose the wrong magnetic order, or give one to a crystal that really has none."], "caution": "The crystal's structure or ground state is in some doubt; see the notes after the results.", "values": {"sites": {"V1": {"Vzz_1e21_V_per_m2": -8.37, "asymmetry": 0.46, "Vzz_axis": "along a", "isotope": "51V", "quadrupole_coupling_size_MHz": 10.5, "highest_NQR_line_MHz": 2.2}, "V2": {"Vzz_1e21_V_per_m2": -5.28, "asymmetry": 0.32, "Vzz_axis": "at 88° to its shortest bond (to O)", "isotope": "51V", "quadrupole_coupling_size_MHz": 6.64, "highest_NQR_line_MHz": 1.41}, "O1": {"Vzz_1e21_V_per_m2": 1.52, "asymmetry": 0.33, "isotope": "17O", "quadrupole_coupling_size_MHz": 0.944, "highest_NQR_line_MHz": 0.277}, "O2": {"Vzz_1e21_V_per_m2": -2.27, "asymmetry": 0.44, "isotope": "17O", "quadrupole_coupling_size_MHz": 1.41, "highest_NQR_line_MHz": 0.408}, "F1": {"Vzz_1e21_V_per_m2": -7.07, "asymmetry": 0.5}, "F2": {"Vzz_1e21_V_per_m2": -7.02, "asymmetry": 0.5}}}, "structure": {"cell": {"a": 9.236, "b": 4.639, "c": 4.62}, "sites": [["V", "2a", 0, 0.2274, 0], ["V", "4b", 0.1673, 0.7199, 0.4295], ["O", "2a", 0, 0.926, 0.2683], ["O", "4b", 0.1674, 0.4322, 0.1459], ["F", "2a", 0, 0.5164, 0.6496], ["F", "4b", 0.166, 0.0423, 0.7502]], "relaxed_in": "r²SCAN+U (U = 1 eV on V)", "starting_structure": "a calculated one from the Materials Project"}, "ground_state": {"method": "r²SCAN+U", "program": "dft", "energy_above_hull_meV_per_atom": 8, "magnetic_order": "ferromagnetic"}, "notes_on_the_results": {"notes": ["By Löwdin's projections, V1's d orbitals hold 3.22 electrons, and dxy + dx²−y² − (dxz + dyz)/2 − dz² is −0.45, with z along the axis of Vzz; V2's d orbitals hold 3.23 electrons, and dxy + dx²−y² − (dxz + dyz)/2 − dz² is −0.18, with z along the axis of Vzz. These counts move charge from anions to cations, so they compare only between sites with like neighbours, and to about 0.03 electron. A positive imbalance makes Vzz more positive, but uneven p orbitals, which aren't counted, often outweigh it.", "The remaining notes are on the crystal's structure and ground state.", "The crystal lies 8 meV per atom above another structure of this formula, one from our own calculations in space group Pmn2_1 too but with its atoms arranged differently.", "The electrons with a U may settle in several states, and this is the lowest that a search found in this cell."]}, "run_times": {"this_property": ["r²SCAN+U single point with electric field gradients (18 atoms, 180 k-points, spin-polarised): 33 s on 16 vCPUs (AMD EPYC).", "r²SCAN+U single point (18 atoms, 180 k-points, spin-polarised): 38 s on 16 vCPUs (AMD EPYC).", "Together these used 19 vCPU-minutes."]}}